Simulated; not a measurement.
{"formula": "C3H3O3F4", "space_group": "C2/c", "property": "refractive index and optical absorption", "method": {"name": "r²SCAN+rVV10 by independent particles, moved to HSE06's gap, without excitons, local fields, phonons or spin–orbit coupling", "program": "dft", "known_error": "In our tests on three crystals of molecules or rare-gas atoms the refractive index was 6 to 9% too high, partly because their relaxed cells are denser than the measured ones."}, "notes": ["The onsets rest on HSE06's gap, which is too narrow in such crystals, and leave out excitons, which lower a real edge and so take back much of that error, or reverse it. In our two tests, that gap lay 0.3 and 0.4 eV above the measured edge of absorption.", "Coordinates of k are in the reciprocal axes of the conventional cell.", "The remaining notes are on the crystal's structure and ground state.", "In a crystal of molecules, the gap in r²SCAN+rVV10 was typically 35 to 45% narrower than by G₀W₀ in our tests."], "values": {"refractive_index_at_long_wavelengths": 1.47, "electronic_permittivity": 2.16, "refractive_index_at_589_nm": 1.48, "refractive_index_at_589_nm_by_polarisation": {"nearly perpendicular to the bc plane": 1.47, "at 8° from c": 1.48, "along b": 1.49}, "birefringence_at_long_wavelengths": 0.026, "birefringence_at_589_nm": 0.025, "abbe_number": 77, "onset_of_direct_absorption_at_1_per_μm_eV": 6.71, "onset_above_band_gap_eV": 0.07, "onset_of_direct_absorption_at_10_per_μm_eV": 6.76, "direct_absorption_at_589_nm_per_μm": 0, "efficiency_of_an_ideal_solar_cell_0.5_μm_thick_by_direct_absorption_percent": 0.0}, "structure": {"cell": {"a": 21.492, "b": 4.917, "c": 10.657, "beta": 111.86}, "sites": [["C", "8f", 0.0249, 0.2197, 0.325], ["C", "8f", 0.0984, 0.2806, 0.3415], ["C", "8f", 0.1491, 0.2025, 0.4835], ["H", "8f", 0.1774, 0.287, 0.675], ["H", "8f", 0.2086, 0.1177, 0.8589], ["H", "8f", 0.2444, 0.151, 0.1535], ["O", "8f", 0.1405, 0.3399, 0.5779], ["O", "8f", 0.1917, 0.0285, 0.4949], ["O", "8f", 0.2265, 0.2024, 0.7961], ["F", "8f", 0.0052, 0.4092, 0.3929], ["F", "8f", 0.0237, 0.0262, 0.8802], ["F", "8f", 0.1049, 0.4515, 0.8213], ["F", "8f", 0.1127, 0.8612, 0.7469]], "relaxed_in": "r²SCAN+rVV10", "starting_structure": "a measured one from the Crystallography Open Database"}, "ground_state": {"method": "r²SCAN+rVV10", "program": "dft", "energy_above_hull_meV_per_atom": 175, "magnetic_order": "none"}, "notes_on_the_results": {"notes": ["Every transition is moved up by 1.40 eV, which makes the least direct gap 6.71 eV, as in HSE06. The band gap in HSE06 is 6.65 eV, and without phonons nothing is absorbed between the two.", "The transition across r²SCAN+rVV10's least direct gap, at a point near k = (0.08, 0.03, 0.25), is weak: its Kane energy 2|p|²/m is 0.25 eV, as a mean over polarisations. The first transition at that point whose mean Kane energy is 1 eV or more lies 1.76 eV higher. But absorption is strong just above that gap, so the transition across the least direct gap doesn't describe the edge.", "Some polarisation reaches 1 per μm at 6.71 eV, and at 7.38 eV all of them do, a spread of 0.67 eV. The first polarisation lies nearly perpendicular to the bc plane and the last at 49° from a, 18° apart. In between, the strongest absorption falls back to 1.5 per μm, at 7.26 eV.", "Up to 14 eV, the mean ε₂, smoothed by 0.1 eV, has 5 peaks, of which the lowest in energy and the most prominent are 0.45 at 6.8 eV, 2.0 at 8.1 eV, 0.55 at 9.3 eV and 1.3 at 12.0 eV.", "The remaining notes are on the crystal's structure and ground state.", "Its volume ends 9% smaller and its cell's b ends 6% shorter than in the measured structure from which it began. The calculation leaves out thermal and zero-point expansion."]}, "run_times": {"this_property": ["HSE06 single point with band energies (52 atoms, 15 k-points, bands at 7 k-points): 24 s on 16 vCPUs (AMD EPYC).", "r²SCAN+rVV10 single point with independent-particle optics (52 atoms, 36 k-points, 248 bands, k·p interpolation between the k-points): 40 s on 16 vCPUs (Intel Xeon).", "r²SCAN+rVV10 single point with independent-particle optics (52 atoms, 36 k-points, 1 k-point for the optics, 85 empty bands): 20 s on 16 vCPUs (AMD EPYC).", "Together these used 22 vCPU-minutes."]}}